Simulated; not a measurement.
{"formula": "BaMg2CrH8", "space_group": "P-3m1", "property": "refractive index and optical absorption", "method": {"name": "r²SCAN by independent particles, moved to HSE06's gap, without excitons, local fields, phonons or spin–orbit coupling", "program": "dft", "known_error": "We have no test on magnets, and in our tests on 54 other crystals with direct gaps over 1.2 eV, it missed the refractive index measured below the gap by 3% on average."}, "notes": ["HSE06 can open a false gap in a magnetic chalcogenide, pnictide or intermetallic compound of V, Cr, Fe, Co or Ni that is really a metal, or make a real gap far too wide: in one of our tests three times the measured one.", "The onsets share the error of HSE06's gap. In our tests on 44 magnetic insulators of 3d metals, HSE06 missed the measured gap, mostly an edge of absorption, by 0.7 eV on average, and was usually too wide.", "Coordinates of k are in the reciprocal axes of the conventional cell.", "The remaining notes are on the crystal's structure and ground state.", "r²SCAN can choose the wrong magnetic order, or give one to a crystal that really has none.", "r²SCAN puts the magnetic metals Cr, Fe and Co too low in energy beside many of their compounds, so this crystal's energy above the hull may be too high."], "caution": "Some of these results are doubtful; see the notes after them.", "structure": {"cell": {"a": 4.713, "c": 6.889}, "sites": [["Ba", "1a", 0, 0, 0], ["Mg", "2d", "1/3", "2/3", 0.3853], ["Cr", "1b", 0, 0, 0.5], ["H", "2d", "1/3", "2/3", 0.1082], ["H", "6i", 0.1691, 0.8309, 0.639]], "relaxed_in": "r²SCAN", "starting_structure": "a calculated one, made by putting other elements into a structure from the Materials Project or the Crystallography Open Database and relaxing it with the learned potential PET-OMat"}, "values": {"refractive_index_at_long_wavelengths": 2.37, "electronic_permittivity": 5.68, "refractive_index_at_589_nm": 1.35, "refractive_index_at_589_nm_by_polarisation": {"across c": 0.96, "along c": 2.15}, "birefringence_at_long_wavelengths": 0.517, "birefringence_at_589_nm": 1.41, "abbe_number": null, "onset_of_direct_absorption_at_1_per_μm_eV": 1.48, "onset_above_band_gap_eV": 0.25, "onset_of_direct_absorption_at_10_per_μm_eV": 1.54, "direct_absorption_at_589_nm_per_μm": 11, "efficiency_of_an_ideal_solar_cell_0.5_μm_thick_by_direct_absorption_percent": 24.2}, "ground_state": {"method": "r²SCAN", "program": "dft", "energy_above_hull_meV_per_atom": 30, "magnetic_order": "ferromagnetic", "kind_of_order_is_decided_in_this_method": false}, "notes_on_the_results": {"notes": ["Every transition is moved up by 1.06 eV, which makes the least direct gap 1.48 eV, as in HSE06. The band gap in HSE06 is 1.24 eV, and without phonons nothing is absorbed between the two.", "The transition across r²SCAN's least direct gap, at a point near k = (0.18, 0.18, 0.48), is weak: its Kane energy 2|p|²/m is 0.23 eV, as a mean over polarisations (0.34 across c and 0.00 along c). No transition at that point up to 3.0 eV higher has a mean Kane energy of 1 eV. But absorption is strong just above that gap, so the transition across the least direct gap doesn't describe the edge.", "Some polarisation reaches 1 per μm at 1.48 eV, and at 1.61 eV all of them do, a spread of 0.13 eV. By axis, it is first reached at 1.48 eV across c and 1.61 eV along c.", "Up to 8 eV, the mean ε₂, smoothed by 0.1 eV, has peaks of 11 at 1.7 eV and 2.4 at 4.8 eV.", "Light of 589 nm lies above the direct gap, so the index there is the real part of a complex one, which we haven't tested and which can change fast with the wavelength. The mean index rises by 0.6042 from 656 to 486 nm, for an Abbe number of 0.6, which doesn't count, since the crystal absorbs at or near those wavelengths.", "The mean indices, the absorption, its onsets and the efficiency are from n and k averaged over the three principal polarisations, whose permittivities are the eigenvalues of the complex tensor. The electronic permittivity is the mean of those eigenvalues in the static limit, and so needn't be the mean index squared. At 589 nm the three polarisations have indices of 0.74, 1.16 and 2.15, and coefficients 4πk/λ of 16, 16 and 1.3 per μm. The calculated state has less symmetry than the space group, so the principal polarisations aren't those that the space group singles out, and this spectrum is that of one domain. A figure across c is from ε averaged over that plane. The onsets that are given for single polarisations are for linear ones, which needn't be these. Where the polarisations differ much, a real film or powder can be far from their mean, depending on its grains' size and orientation. Strong transitions at lower photon energies push at least one polarisation's ε₁ near or below zero there. Local fields and those transitions' lifetimes would move and weaken that resonance, so the values at this wavelength are only rough.", "Sunlight (AM1.5G) offers 38.3 mA/cm² above the band gap of 1.24 eV, of which a film 500 nm thick on a mirror, with no reflection at its front, absorbs 28.2 by direct transitions. With only the radiative loss of a perfect absorber with that gap, a film's efficiency would be 24.2%. That is as uncertain as the absorption near the edge.", "The shift exceeds the gap that it corrects, so the strength of the absorption near the edge is uncertain. Where that absorption is strong, the index is uncertain too, even at long wavelengths. In a magnet one shift for all transitions is crude, and those within an ion's own shell, which colour many such crystals, are missing. Its magnetic order, with its orbitals, has less symmetry than the given structure, and so adds to any difference between polarisations. Domains, or warmth, would average that part out.", "The order of its orbitals, or a slight distortion, splits polarisations that the given structure makes alike, so the spread of the onsets is unsure, and the birefringence may owe something to that order.", "The remaining notes are on the crystal's structure and ground state.", "The magnetic order is undecided, since an order that lay near or below parallel spins in rougher runs has no final run on this structure.", "The gap depends on the magnetic order: on the k-points of the final runs in r²SCAN, an order with opposed spins at +8.0 meV per Cr has a gap of about 0.5 eV, where the given order has none.", "A distortion to a lower symmetry strains the crystal by up to 2.0% and shifts atoms by up to 0.07 Å, which is averaged out in the structure that is given.", "Calculated moments can open a gap as narrow as this crystal's in one that is really a metal, as r²SCAN's do in TaSe₂, though a real gap may also be wider."]}, "run_times": {"this_property": ["HSE06 single point with band energies (12 atoms, 63 k-points, bands at 6 k-points, spin-polarised): 27 s on 16 vCPUs (Intel Xeon).", "r²SCAN single point with independent-particle optics (12 atoms, 672 k-points, 336-point k-mesh for the optics, 69 bands, k·p interpolation between the k-points, spin-polarised): 53 s on 16 vCPUs (Intel Xeon).", "r²SCAN single point with independent-particle optics (12 atoms, 672 k-points, 1 k-point for the optics, 25 empty bands, spin-polarised): 47 s on 16 vCPUs (Intel Xeon).", "Together these used 34 vCPU-minutes."]}}